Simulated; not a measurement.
{"formula": "K2CaVCl6", "space_group": "Fm-3m", "property": "magnetocrystalline anisotropy and orbital moments", "method": {"name": "r²SCAN with spin–orbit coupling, in the projected form, by second variation", "program": "dft", "known_error": "On insulators with first-row d³ or high-spin d⁵ ions in our tests, it missed the measured anisotropy by up to 0.35 meV per magnetic atom. On eight of those in the DFT code, second variation missed by up to 0.13 meV, which was half of that crystal's measured value, and gave the wrong sign for one with a tiny anisotropy. r²SCAN has no unique form for spins that can tilt. On 60 random magnets with small cells, in the DFT code but with older PAW data and coarser k-meshes, the spin–orbit part in its multicollinear form, which we trust less, differed from the projected form's by a median of 21%, and had the other sign for 6. In the projected form, second variation came within 10% of self-consistent runs for 56 of the 58 of those that had both."}, "notes": ["Spin–orbit coupling is added to the collinear state by second variation. In r²SCAN the spin moments within atomic spheres are V ±2.45 μB. This calculation leaves out the U, so its moments and gap differ from the ground state's. Without spin–orbit coupling, and on a rough k-mesh, the gap is about 2.6 eV.", "The anisotropy is for 0 K, and includes the dipolar energy. We haven't tested the orbital moments against measurements.", "The remaining notes are on the crystal's structure and ground state.", "In our tests on five chlorides and bromides, the gap in r²SCAN with a U was up to 1.5 eV too narrow.", "r²SCAN+U+rVV10 can choose the wrong magnetic order, or give one to a crystal that really has none."], "caution": "Some of these results are doubtful; see the notes after them.", "structure": {"cell": {"a": 10.229}, "sites": [["K", "8c", 0.25, 0.25, 0.25], ["Ca", "4a", 0, 0, 0], ["V", "4b", 0.5, 0.5, 0.5], ["Cl", "24e", 0.259, 0, 0]], "relaxed_in": "r²SCAN+U+rVV10 (U = 1 eV on V)", "starting_structure": "a calculated one from the Alexandria database"}, "values": {"anisotropy_constant_MJ_per_m3": -0.0034, "anisotropy_energy_meV_per_magnetic_atom": -0.0057, "easy_plane_at_right_angles_to": "c", "direction_is_clear_of_the_known_error": false, "orbital_moments_μB": {"spins along c": {"V": -0.024}, "spins along a": {"V": -0.024}}}, "ground_state": {"method": "r²SCAN+U+rVV10", "program": "dft", "energy_above_hull_meV_per_atom": 47, "magnetic_order": "antiferromagnetic"}, "notes_on_the_results": {"notes": ["In the calculated order, spins are opposed in 2/3 of the V–V pairs at 7.23 Å and in none at 10.23 Å. The real crystal's pattern can be another.", "The spins come out lying in the plane at right angles to c. Along c they cost 0.0057 meV per magnetic atom more, so K = −0.0034 MJ/m³. K is less than semilocal functionals usually miss by in an insulator, so which direction is easier isn't settled. The order has less symmetry than the crystal, and this is for the domain whose spins are reversed by the shortest step along [011] and kept by that along [110].", "In meV per magnetic atom, the energy along a less that along c is made of +0.0003 from spin–orbit coupling in second variation and −0.0059 from the dipolar fields between the atoms (without a sample's shape). Half the change in each element's spin–orbit energy is K +0.0000, Ca +0.0000, V +0.0003, Cl +0.0000. That splits what two elements cause together equally between them, and would add up to the first part if second order were exact.", "Orbital moments are means over a site's atoms, projected on orthogonalised (Löwdin) atomic orbitals, in second variation, and positive where parallel to the atom's spin.", "The dipolar part is summed over the spin density of the run without spin–orbit coupling. It leaves out each atom's field on itself, taking an atom to be all the points that lie nearest to it. With touching spheres as the atoms, it would be −0.0060 meV per magnetic atom, in place of −0.0059.", "In its projected form, r²SCAN sees the spin density only along the direction that is being tested, so a tilt of the spins away from that direction has no exchange field.", "The finest k-mesh has 256 points, with a smearing of 0.05 eV. The directions are compared by their free energies at that smearing. The PAW data and the cutoff, of 429 eV, are the defaults of the DFT code."]}, "run_times": {"this_property": ["r²SCAN single point (20 atoms, 32 k-points, spin-polarised): 44 s on 4 vCPUs (Intel Xeon).", "NumPy and SciPy, dipolar sum over the spin density: 26 s on 4 vCPUs (Intel Xeon).", "r²SCAN single point with force-theorem magnetic anisotropy, continued from the converged state, 2 runs (20 atoms, 32 k-points, spin-polarised): 3.1 min and 7.4 min (256-point k-mesh for the non-self-consistent bands) on 4 vCPUs (Intel Xeon).", "Together these used 47 vCPU-minutes."]}}